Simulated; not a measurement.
{"formula": "Sr2Co2O5", "space_group": "P1", "property": "Bader charges", "method": {"name": "r²SCAN+U (U = 2.3 eV on Co), with Bader's analysis of the density", "program": "our DFT code", "known_error": "In our tests on over 100 crystals, our DFT code's and VASP's mean charges of an element differed by 0.01 e in the median, and by about 0.3 e at most, in perchlorates, where our DFT code's match a calculation with all the electrons."}, "notes": ["Sites are numbered by element in the order of the structure's list, and are given only where an element's atoms differ by 0.05 e or more.", "A Bader charge is not an oxidation state: in a salt it's usually smaller, and in an alloy it also counts how the atoms share the space.", "Our own script averages the atoms' charges, and gives any maximum of the density on a bond between two like atoms of a non-metal or metalloid to those atoms.", "The remaining notes are on the crystal's structure and ground state.", "In our tests on oxides, the gap in r²SCAN with a U missed measured ones by 0.5 eV on average, and was about as often too wide as too narrow.", "r²SCAN+U can choose the wrong magnetic order, or give one to a crystal that really has none."], "caution": "The crystal's structure or ground state is in some doubt; see the notes after the results.", "values": {"mean_charges_e": {"Sr": 1.61, "Co": 1.58, "O": -1.27}, "charges_of_unlike_sites_e": {"Co1": 1.52, "Co2": 1.55, "Co3": 1.68, "Co4": 1.55, "O1": -1.28, "O2": -1.29, "O3": -1.27, "O4": -1.23, "O5": -1.3, "O6": -1.3, "O7": -1.28, "O8": -1.23, "O9": -1.27, "O10": -1.28}, "mean_basin_volumes_Å3": {"Sr": 15.7, "Co": 9.4, "O": 13.6}}, "structure": {"cell": {"a": 5.385, "b": 5.498, "c": 8.835, "alpha": 107.34, "beta": 107.31, "gamma": 91.47}, "sites": [["Sr", "1a", 0, 0, 0], ["Sr", "1a", 0.2212, 0.2404, 0.4423], ["Sr", "1a", 0.4985, 0.5211, -0.0005], ["Sr", "1a", 0.7234, 0.7201, 0.4436], ["Co", "1a", 0.1082, 0.6208, 0.2221], ["Co", "1a", 0.3961, 0.9349, 0.7247], ["Co", "1a", 0.6076, 0.1202, 0.2208], ["Co", "1a", 0.895, 0.3051, 0.7177], ["O", "1a", 0.2374, 0.7257, 0.5124], ["O", "1a", 0.2501, 0.2496, 0.7212], ["O", "1a", 0.3457, 0.3784, 0.2117], ["O", "1a", 0.369, 0.8794, 0.2308], ["O", "1a", 0.4618, 0.9567, 0.946], ["O", "1a", 0.7391, 0.2847, 0.4977], ["O", "1a", 0.7492, 0.9851, 0.7213], ["O", "1a", 0.8495, 0.3586, 0.2121], ["O", "1a", 0.8735, 0.8658, 0.2312], ["O", "1a", 0.9511, 0.5135, 0.9293]], "relaxed_in": "r²SCAN+U (U = 2.3 eV on Co)", "starting_structure": "a calculated one from the Materials Project"}, "ground_state": {"method": "r²SCAN+U", "program": "our DFT code", "energy_above_hull_meV_per_atom": 17, "magnetic_order": "ferrimagnetic", "kind_of_order_is_decided_in_this_method": false}, "notes_on_the_results": {"notes": ["The remaining notes are on the crystal's structure and ground state.", "Another structure of this formula, one from the Materials Project in space group Pnma, lies 15 meV per atom below the crystal."]}, "run_times": {"this_property": ["Our DFT code, r²SCAN+U single point with Bader charges (18 atoms, 200 k-points, spin-polarised): 3.6 min on 16 vCPUs (Intel Xeon)."]}}